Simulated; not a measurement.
{"formula": "MnTe6O13", "space_group": "R-3", "property": "phonon spectrum", "method": {"name": "harmonic phonons by finite displacements in r²SCAN+U", "program": "The DFT code for the forces and phonopy 4.13 for the interpolation, with our own scripts for the force constants and sums", "known_error": "In our tests of r²SCAN on magnetic insulators, mostly with a U, the highest optical frequency at Γ, without any longitudinal shift, was typically 1% from the measured one and at worst 35% (17 crystals), and the entropy, which lacks the spins' part, up to 22% too low (4)."}, "notes": ["The force constants are from frozen waves at 4 distinct wavevectors, on a superlattice that is at least 17 Å across.", "The LO–TO splitting is from Born charges and ε∞ found by perturbation theory with PBEsol+U, on the crystal as relaxed in PBEsol+U, with a U of 3.9 eV on Mn, so the longitudinal modes and the highest frequency are less sure than the rest.", "The optical frequencies at Γ are without the shift of the longitudinal modes.", "The sums over the modes are given whether or not the crystal survives to each temperature, and leave out anharmonicity, thermal expansion and the spins' part.", "An instability between the calculated wavevectors could be missed, as could a weak one to a uniform strain.", "The Debye temperature is that of a Debye spectrum with the same mean frequency, and can lie far from the usual one, which rests on the sound waves.", "The dispersion's lines are in the reciprocal axes of the conventional cell, and run from Γ up to the wave that doubles the primitive cell. A point with * is interpolated, which is least sure for the lowest branches, and can make a real mode imaginary. At ζ = 0 the longitudinal modes have their shift for that direction. Only the lowest and the highest modes are listed, and … stands for the rest.", "Wavevectors q are in the reciprocal axes of the conventional cell.", "The values leave out spin–orbit coupling.", "The remaining notes are on the crystal's structure and ground state.", "In our tests on oxides of divalent Mn or Ni, the gap in r²SCAN with a U was mostly too narrow, by up to 1.8 eV.", "r²SCAN+U can choose the wrong magnetic order, or give one to a crystal that really has none."], "structure": {"cell": {"a": 10.28, "c": 19.419}, "sites": [["Mn", "6c", 0, 0, 0.2435], ["Te", "18f", 0.0604, 0.231, 0.9083], ["Te", "18f", 0.0839, 0.2372, 0.4032], ["O", "6c", 0, 0, 0.4098], ["O", "18f", -0.0006, 0.7481, 0.4461], ["O", "18f", 0.0492, 0.1962, 0.8141], ["O", "18f", 0.0537, 0.1816, 0.0711], ["O", "18f", 0.0884, 0.8819, 0.3077]], "relaxed_in": "r²SCAN+U (U = 1.7 eV on Mn)", "starting_structure": "a measured one from the Crystallography Open Database"}, "values": {"has_imaginary_modes": false, "highest_frequency_cm-1": 795, "optical_frequencies_at_gamma_cm-1": [53, 53, 54, 54, 71, 75, 75, 75, 75, 81, 81, 90, 91, 92, 92, 112, 112, 118, 118, 118, 132, 132, 134, 134, 135, 147, 148, 148, 161, 162, 162, 164, 164, 165, 165, 174, 174, 188, 196, 196, 199, 199, 200, 210, 210, 210, 223, 223, 223, 223, 231, 238, 240, 250, 254, 254, 269, 273, 273, 273, 283, 285, 291, 291, 307, 310, 310, 310, 310, 331, 331, 349, 349, 350, 350, 352, 361, 361, 373, 373, 393, 393, 395, 424, 424, 436, 444, 478, 478, 485, 491, 499, 499, 559, 571, 582, 582, 605, 630, 630, 641, 641, 652, 663, 663, 708, 708, 716, 717, 717, 732, 759, 767, 767, 772, 786, 786], "highest_longitudinal_frequency_at_gamma_cm-1": 791, "frequencies_at_zone_boundary_cm-1": {"q = (0, 1/2, 1)": [39, 48, 50, 55, 56, 61, 61, 63, 65, 72, 72, 81, 82, 90, 91, 92, 92, 99, 102, 108, 111, 117, 127, 128, 130, 136, 138, 140, 142, 144, 146, 148, 152, 164, 167, 168, 168, 170, 176, 184, 185, 189, 191, 191, 196, 200, 202, 205, 208, 218, 219, 224, 225, 235, 239, 239, 252, 256, 256, 259, 269, 271, 274, 275, 292, 299, 308, 313, 314, 318, 322, 324, 336, 337, 340, 344, 354, 356, 356, 362, 370, 384, 387, 390, 393, 401, 432, 440, 446, 446, 458, 462, 480, 503, 505, 508, 565, 569, 593, 603, 604, 610, 633, 648, 650, 657, 664, 675, 705, 713, 721, 724, 736, 738, 756, 765, 775, 775, 786, 789], "q = (1/2, 0, 1/2)": [40, 42, 44, 45, 55, 56, 60, 67, 72, 76, 77, 78, 83, 84, 90, 91, 96, 98, 104, 112, 113, 120, 126, 128, 129, 130, 137, 140, 141, 144, 151, 153, 156, 160, 162, 165, 166, 176, 178, 184, 187, 189, 194, 195, 196, 198, 201, 207, 212, 214, 222, 225, 232, 236, 240, 242, 246, 253, 259, 262, 267, 273, 273, 279, 290, 301, 305, 305, 311, 318, 324, 325, 328, 338, 343, 344, 354, 356, 362, 363, 369, 374, 391, 393, 394, 420, 434, 438, 444, 448, 458, 459, 480, 498, 502, 506, 564, 566, 586, 592, 612, 624, 635, 646, 649, 652, 670, 675, 709, 711, 717, 722, 736, 736, 760, 762, 772, 782, 783, 787], "q = (0, 0, 3/2)": [41, 41, 44, 44, 60, 60, 66, 66, 67, 71, 72, 72, 79, 81, 86, 94, 94, 94, 100, 100, 121, 121, 124, 129, 133, 133, 136, 136, 141, 151, 151, 156, 160, 160, 173, 173, 177, 178, 178, 178, 185, 186, 186, 192, 192, 200, 207, 208, 208, 212, 212, 218, 218, 219, 237, 250, 253, 253, 254, 259, 280, 280, 282, 287, 294, 294, 294, 305, 305, 311, 315, 315, 334, 334, 342, 342, 349, 358, 358, 361, 361, 365, 369, 398, 400, 400, 436, 436, 438, 441, 474, 474, 491, 496, 508, 508, 570, 576, 592, 592, 609, 609, 648, 648, 651, 651, 655, 671, 713, 713, 715, 721, 721, 740, 753, 775, 775, 777, 777, 795]}, "dispersion_cm-1": {"(ζ, 0, 0)": {"ζ = 0": [0, 0, 0, 53, 53, 54, 55, 71, 75, 75, 75, 81, 81, 85, 90, 91, 92, 93, 112, "…", 759, 767, 767, 772, 786, 788], "ζ = 3/4*": [32, 40, 48, 50, 57, 60, 62, 63, 69, 70, 76, 78, 82, 84, 87, "…", 768, 773, 780, 782, 792], "ζ = 3/2": [39, 48, 50, 55, 56, 61, 61, 63, 65, 72, 72, 81, 82, 90, 91, "…", 765, 775, 775, 786, 789]}, "(ζ, ζ, 0)": {"ζ = 0": [0, 0, 0, 53, 53, 54, 55, 71, 75, 75, 75, 81, 81, 85, 90, 91, 92, 93, 112, "…", 759, 767, 767, 772, 786, 788], "ζ = 1/3*": [33, 43, 47, 53, 57, 59, 62, 63, 69, 73, 79, 80, 85, 86, 90, "…", 767, 772, 777, 784, 789], "ζ = 1/2": [39, 48, 50, 55, 56, 61, 61, 63, 65, 72, 72, 81, 82, 90, 91, "…", 765, 775, 775, 786, 789]}, "(0, 0, ζ)": {"ζ = 0": [0, 0, 0, 53, 53, 54, 54, 72, 75, 75, 75, 75, 81, 83, 90, 92, 92, 99, 112, 112, 118, 118, 118, 132, 132, "…", 735, 759, 767, 767, 786, 786, 791], "ζ = 3/4*": [21, 21, 47, 50, 50, 58, 58, 70, 70, 70, 78, 78, 79, 84, 86, 90, 90, 98, 107, 107, 120, 120, 121, "…", 737, 756, 769, 769, 784, 784, 793], "ζ = 3/2": [41, 41, 44, 44, 60, 60, 66, 66, 67, 71, 72, 72, 79, 81, 86, 93, 94, 94, 100, 100, 121, 121, 124, "…", 740, 753, 775, 775, 777, 777, 795]}}, "density_of_states": {"bin_width_cm-1": 40, "percent_of_modes": [1, 8, 8, 10, 10, 8, 7, 6, 7, 5, 3, 4, 3, 0, 3, 2, 4, 3, 3, 4]}, "mean_frequency_cm-1": 322, "mean_frequency_by_element_cm-1": {"Mn": 188, "Te": 174, "O": 401}, "debye_temperature_of_the_mean_frequency_K": 618, "widest_gap_cm-1": 51, "branch_groups": [{"branches": 96, "range_cm-1": [0, 508], "kinetic_energy_percent": {"O": 58, "Te": 36}}, {"branches": 12, "range_cm-1": [559, 680], "kinetic_energy_percent": {"O": 93}}, {"branches": 6, "range_cm-1": [705, 741], "kinetic_energy_percent": {"O": 91}}, {"branches": 6, "range_cm-1": [752, 795], "kinetic_energy_percent": {"O": 92}}], "zero_point_energy_meV_per_atom": 59.9, "vibrational_free_energy_meV_per_atom": {"50 K": 59, "100 K": 57, "200 K": 45, "298 K": 24, "600 K": -76, "1000 K": -264}, "vibrational_entropy_J_per_K_mol_atoms": {"50 K": 2.4, "100 K": 7.2, "200 K": 16.3, "298 K": 23.6, "600 K": 38.8, "1000 K": 51.0}, "isochoric_heat_capacity_J_per_K_mol_atoms": {"50 K": 4.4, "100 K": 9.8, "200 K": 16.4, "298 K": 19.8, "600 K": 23.3, "1000 K": 24.3}, "isochoric_specific_heat_at_298_K_J_per_g_K": 0.385, "mean_on_site_force_constant_N_per_m": {"Mn": 131, "Te": 394, "O": 193}, "rms_displacement_along_one_axis_at_298_K_Å": {"Mn": 0.089, "Te": 0.092, "O": 0.112}, "rms_displacement_along_one_axis_at_0_K_Å": {"Mn": 0.044, "Te": 0.036, "O": 0.063}, "rms_displacement_by_axis_at_298_K_Å": {"Mn": {"c": 0.087, "perpendicular to c": 0.09}, "Te": {"c": 0.085, "perpendicular to c": 0.095}, "O": {"c": 0.11, "perpendicular to c": 0.113}}}, "ground_state": {"method": "r²SCAN+U", "program": "dft", "energy_above_hull_meV_per_atom": 0, "magnetic_order": "antiferromagnetic"}, "notes_on_the_results": {"notes": ["The zone's boundary is listed only where a wave doubles the cell. The softest mode there has 84% of its kinetic energy on Te and 12% on O, and moves the atoms mostly perpendicular to c. Te moves furthest.", "The forces are those of its calculated antiferromagnetic order at 0 K."]}, "run_times": {"this_property": ["r²SCAN+U single point, 184 runs (spin-polarised): from 28 s (40 atoms, 32 k-points) to 2.3 min (80 atoms, 16 k-points) on 16 vCPUs (AMD EPYC), summing to 4.5 h.", "PBEsol+U single point, 2 runs (40 atoms, spin-polarised): 18 s (3×3×3 k-mesh) and 33 s (81 k-points) on 16 vCPUs (AMD EPYC).", "PBEsol+U relaxation (40 atoms, 3×3×3 k-mesh, spin-polarised, 8 steps): 37 s on 16 vCPUs (AMD EPYC).", "PBEsol+U single point with band energies, 3 runs (40 atoms, 81 k-points, spin-polarised): from 82 s (bands at 36 k-points) to 2.3 min (bands at 57 k-points) on 16 vCPUs (AMD EPYC), summing to 5.2 min.", "PBEsol+U DFPT permittivity and Born charges with their ground state (40 atoms, 3×3×3 k-mesh, further k-points of its own for the field's response, spin-polarised): 2.3 min on 16 vCPUs (AMD EPYC).", "phonopy, phonon spectrum and thermal properties from given force constants (40 atoms): 10 s on 4 vCPUs (AMD EPYC).", "phonopy, phonon density of states from given force constants (40 atoms): 5 s on 4 vCPUs (AMD EPYC).", "phonopy, phonon dispersion from given force constants (40 atoms): 2 s on 4 vCPUs (AMD EPYC).", "Together these used 74 vCPU-hours."]}}